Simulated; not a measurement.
{"formula": "RbCu(SeO4)2", "space_group": "C2/m", "property": "spin–orbit splittings at the band edges", "method": {"name": "r²SCAN with spin–orbit coupling", "program": "dft", "known_error": "In our tests on 11 semiconductors with no atom heavier than tellurium, r²SCAN's split-off energies were typically 5% under the measured ones (in Carrier and Wei, arXiv:cond-mat/0403409), while its gaps are usually too narrow, and its spin splittings have had only one test against measurement (Sakano et al., arXiv:1205.3005)."}, "notes": ["The bands, and so the gap, were made self-consistent with spin–orbit coupling, with no atom moved.", "The crystal has an inversion, which with time reversal keeps every level twofold, so no band's spins are split.", "Coordinates of k are in the reciprocal axes of the conventional cell.", "The remaining notes are on the crystal's structure and ground state.", "In our tests on oxides and fluorides of Cu or Ag that is beyond divalent, the gap in r²SCAN was typically 45 to 65% narrower than HSE06's, which may itself be too wide."], "structure": {"cell": {"a": 10.728, "b": 5.139, "c": 7.524, "beta": 117.06}, "sites": [["Rb", "2a", 0, 0, 0], ["Cu", "2d", 0, 0.5, 0.5], ["Se", "4i", 0.1905, 0, 0.6455], ["O", "4i", 0.1793, 0, 0.4249], ["O", "4i", 0.3441, 0, 0.8337], ["O", "8j", 0.105, 0.2562, 0.6861]], "relaxed_in": "r²SCAN", "starting_structure": "a calculated one, made by putting other elements into a structure from the Materials Project or the Crystallography Open Database and relaxing it with the learned potential PET-OMat"}, "values": {"r²SCAN_gap_without_the_coupling_eV": 0.86, "r²SCAN_gap_with_the_coupling_eV": 0.87, "valence_top_at": "near k = (0.97, 0.01, −0.55)", "conduction_bottom_at": "near k = (0.01, 0.49, −0.49)", "valence_spin_splitting_meV": 0, "valence_spin_splitting_coefficient_α_eV_Å": 0, "conduction_spin_splitting_meV": 0, "conduction_spin_splitting_coefficient_α_eV_Å": 0}, "ground_state": {"method": "r²SCAN", "program": "dft", "energy_above_hull_meV_per_atom": 50, "magnetic_order": "none"}, "notes_on_the_results": {"notes": ["Without the coupling, neither edge is a threefold level that lies clear of the other bands, so no split-off energy is given."]}, "run_times": {"this_property": ["r²SCAN+SOC single point with band energies (12 atoms, 100 k-points, with a search for the band edges over many further k-points): 23 s on 16 vCPUs (Intel Xeon)."]}}